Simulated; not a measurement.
{"formula": "KCo2In9", "space_group": "P6/mmm", "property": "plasma frequency and Fermi velocity", "method": {"name": "r²SCAN", "program": "The DFT code and BoltzTraP2 26.3.1", "known_error": "In our tests on 28 metals, its plasma frequencies missed the measured ones by 13% in the median and were mostly too high, most of all in the magnets Fe and FeSn, at 1.7 and 2.6 times the measured."}, "notes": ["BoltzTraP2 interpolated the bands from 576 irreducible k-points. The sums over the Fermi surface are at 300 K, without spin–orbit coupling. The plasma frequency is Drude's, unscreened. All electrons are taken to have one mean free path λ, which isn't calculated. Correlations that make electrons heavier are left out.", "These are the figures of the magnetic order that is given, and can change much with that order.", "The remaining notes are on the crystal's structure and ground state.", "r²SCAN puts the magnetic metals Cr, Fe and Co too low in energy beside many of their compounds, so one that has been made can seem unstable, most of all where that element is among its competing phases."], "caution": "The crystal's structure or ground state is in some doubt; see the notes after the results.", "values": {"plasma_frequency_eV": 2.5, "rms_fermi_velocity_1e5_m_per_s": 4.76, "resistivity_times_mean_free_path_1e-16_ohm_m2": 45.0, "lowest_plasma_frequency_eV": 2.43, "highest_plasma_frequency_eV": 2.64, "resistivity_times_mean_free_path_along_best_axis_1e-16_ohm_m2": 36.3, "resistivity_times_mean_free_path_along_worst_axis_1e-16_ohm_m2": 51.1}, "structure": {"cell": {"a": 8.751, "c": 4.232}, "sites": [["K", "1a", 0, 0, 0], ["Co", "2c", "1/3", "2/3", 0], ["In", "3f", 0.5, 0, 0], ["In", "6m", 0.2097, 0.4194, 0.5]], "relaxed_in": "r²SCAN", "starting_structure": "a measured one from the Crystallography Open Database"}, "ground_state": {"method": "r²SCAN", "program": "dft", "energy_above_hull_meV_per_atom": 1, "magnetic_order": "antiferromagnetic"}, "notes_on_the_results": {"notes": ["The plasma frequency is 2.43 eV in the ab plane and 2.64 along c, with a root mean square of 2.50. On their own k-mesh, these sums have 0.25 states per eV and atom at the Fermi level.", "The resistivity times λ is 51.1 × 10⁻¹⁶ Ω m² in the ab plane and 36.3 along c, with a harmonic mean of 45.0.", "The remaining notes are on the crystal's structure and ground state.", "Only some starts reach its moments, and DFT often gives such a metal moments that the real one lacks, so this one's may not be real."]}, "run_times": {"this_property": ["r²SCAN single point with band energies, 10 runs (24 atoms, 6×6×6 k-mesh, spin-polarised): from 42 s (bands at 24 k-points) to 3.4 min (bands at 320 k-points) on 16 vCPUs (AMD EPYC), summing to 21 min.", "BoltzTraP2, band interpolation and Boltzmann transport, 5 runs (24 atoms, 14 bands): from 5 s (24 irreducible k-points) to 9 s (576 irreducible k-points) on 4 vCPUs (AMD EPYC), summing to 31 s.", "Together these used 5.5 vCPU-hours."]}}